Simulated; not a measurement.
{"material": "amorphous SiO₂/largely crystalline HfO₂ with an oxide layer of 75% Al and 25% Y", "family": "dipole layers between amorphous silica and largely crystalline hafnia", "design": {"dopant": "Al", "codopant": "Y", "share": 25}, "added_cations_1e14_per_cm2": {"Al": 5.44, "Y": 1.81}, "method": "Learned potentials made this structure. NEP89 quenched the two films, and PET-MAD relaxed them, and then, with every mass set to 25 u, melted the middle of the stack at 5000 K, held it at 3200 K for 4.5 ps, cooled it to 1400 K in 9 ps and then to 100 K, and relaxed it. r²SCAN at 500 eV (PAW, Γ point, dipole correction) then relaxed it for up to 12 steps, towards 0.12 eV/Å. Atoms tagged 0 stayed where the potentials put them, and those tagged 2 moved as one body. The undoped stacks' and crystalline oxides' values were calculated beforehand in the DFT code, with the same PAW files. A threshold shift is the vacuum step of a blank, which is the same stack with a layer of HfO₂, less this stack's.", "check_against_measurements": "This method missed its check: for six elements, differences between mean shifts were 0.32 V off, where 0.25 was allowed and predicting no change gives 0.44. That supports a large change's direction, and not its size. The other quantities are unchecked. Measured with Al alone, in other stacks: +40 mV for each 10¹⁴/cm² (Suarez-Segovia et al., IEEE Electron Device Letters), and +0.12 V for 0.56 nm of its oxide (Zheng et al., IEEE Transactions on Electron Devices, 2022). Measured with Y alone, in other stacks: −0.14 V for 0.1 nm of its oxide, and −0.22 V for 0.7 nm (Zheng et al., IEEE Transactions on Electron Devices, 2022).", "limits": "There is no silicon channel, gate metal or fixed charge, and the layer was put at the interface by hand. The potentials have no explicit long-range electrostatics. PET-MAD's energies favour large dipoles more than r²SCAN's do, so it probably exaggerates differences between layers. The slab's free faces can set its gap. The melt's height is fixed by an assumed volume for each oxide, which the added thickness mostly repeats.", "note": "This is one small glass. Its step scatters from glass to glass by 0.6 to 1.2 V, depending on the layer, so only the mean of many is a prediction. A state's shares are as the DFT code divides it among the atoms, and another division would give other shares.", "zero_of_the_shifts": "The blank only adds HfO₂ to HfO₂, which should shift nothing, yet its vacuum step lies 0.26 ± 0.05 V from that of the stack with no layer, for an unknown cause. So the zero of these shifts is unsure by about that much, and those from the blank were mostly more negative than the measured ones. This layer's mean shift is negative from the blank and positive from the stack with no layer, so the calculation doesn't show which way it moves a threshold.", "threshold_shift_of_all_cells_V": {"mean": -0.074, "standard_error": 0.081, "cells": 128, "mean_from_the_stack_with_no_layer": 0.19}, "r2SCAN": {"vacuum_step_hafnia_less_silica_eV": -1.863, "slab_gap_eV": 4.154, "highest_filled_state_shares": {"Si": 0.02, "O": 0.94, "Hf": 0.01, "Y": 0.02, "Al": 0.01}, "lowest_empty_state_shares": {"Si": 0.0, "O": 0.4, "Hf": 0.6, "Y": 0.0, "Al": 0.0}, "threshold_shift_V": 0.337, "largest_force_left_eV_per_angstrom": 0.086, "dopants": {"Al": {"effective_coordination_number": 4.43, "oxygen_bond_angstrom": 1.829, "share_of_its_oxygens_on_Si": 0.27, "share_of_its_oxygens_on_Hf": 0.68}, "Y": {"effective_coordination_number": 4.74, "oxygen_bond_angstrom": 2.248, "share_of_its_oxygens_on_Si": 0.5, "share_of_its_oxygens_on_Hf": 0.5}}, "Si_O_Si_bridges": 41, "oxygens_on_one_Si": 14, "O_O_bonds": 0}, "structure_from_the_learned_potentials": {"cell_angstrom": [10.5, 10.5, 29.0], "elements": "Si Si O O Si O Si O Si Si O O O O O O Si O O Si O O Si O O O O O Si O O O O Si O O Si Si O O Si O Si Si O O Si Si O O O O O O Si O O O O O O O Si O O Si O Si Si O O Si O O O Hf Hf O Hf Hf O Hf Hf O O O O O O Hf O O O O O O O O O Hf Hf O O O Hf Hf O O O Hf O O O O Hf O Hf O O Hf Hf O Hf Hf Hf Hf O O O O O Hf O Hf O O O O O Hf O O O Hf O O Y O O Al Al O O O O O Y Al O O Al Al Al O", "tags": "10101111000111100010000110110000000110011110001110101001110001100001000111221222111212212211122122212112111212222121112212112121112222112121112211111111111111111111", "positions_angstrom": [[9.77, 3.983, 14.357], [3.743, 7.962, 6.313], [7.911, 0.44, 14.327], [6.683, 7.696, 8.208], [4.327, 6.119, 13.774], [1.161, 7.753, 9.678], [7.416, 8.541, 10.849], [2.738, 5.643, 9.384], [7.82, 4.75, 7.366], [2.595, 2.684, 7.642], [5.491, 1.182, 6.479], [10.422, 9.994, 15.462], [3.573, 5.115, 12.681], [3.321, 10.038, 12.658], [6.587, 9.664, 10.01], [7.615, 5.301, 8.884], [2.109, 6.927, 8.622], [10.08, 1.79, 8.479], [6.674, 7.078, 10.568], [6.416, 6.373, 9.092], [4.412, 10.348, 8.441], [3.906, 3.559, 7.962], [4.159, 0.345, 6.905], [7.268, 8.997, 12.411], [3.709, 7.633, 13.846], [9.396, 4.462, 7.203], [5.269, 0.922, 13.597], [4.739, 0.809, 10.918], [6.806, 7.455, 6.596], [1.114, 6.364, 7.49], [6.284, 1.548, 8.976], [2.072, 2.208, 9.079], [2.573, 7.153, 5.461], [4.028, 4.717, 9.082], [5.128, 5.672, 8.43], [0.543, 1.881, 11.067], [10.334, 8.732, 9.571], [6.64, 1.864, 7.41], [7.368, 5.939, 6.341], [0.373, 3.645, 13.234], [0.473, 10.082, 13.932], [9.703, 5.59, 14.688], [8.263, 9.447, 13.624], [9.496, 8.738, 6.668], [3.752, 9.564, 6.013], [1.523, 3.654, 6.969], [4.187, 0.88, 12.418], [0.706, 1.368, 9.58], [4.476, 4.018, 10.497], [0.493, 5.216, 5.273], [5.846, 6.292, 13.323], [6.892, 3.44, 7.133], [1.188, 0.977, 13.677], [9.544, 8.254, 8.229], [1.056, 6.641, 5.898], [8.389, 8.145, 14.618], [9.048, 8.541, 10.584], [0.529, 10.216, 9.59], [3.296, 7.754, 7.877], [2.926, 1.389, 6.752], [8.011, 1.134, 7.013], [9.735, 9.75, 12.958], [4.309, 3.792, 12.109], [10.473, 7.84, 5.716], [5.292, 7.533, 5.98], [9.605, 1.288, 6.985], [10.063, 10.273, 6.603], [5.501, 0.282, 9.599], [0.107, 3.94, 6.265], [7.954, 8.522, 6.126], [10.096, 2.412, 5.876], [3.08, 9.086, 13.967], [3.2, 5.876, 19.639], [8.567, 9.003, 19.623], [1.881, 4.028, 21.91], [8.601, 0.527, 23.292], [6.798, 2.31, 18.218], [4.6, 7.533, 21.716], [3.354, 0.529, 23.301], [6.015, 2.279, 22.191], [4.12, 5.403, 15.189], [4.166, 0.55, 19.668], [3.712, 1.084, 16.411], [9.852, 4.031, 21.706], [5.721, 9.456, 20.048], [9.851, 0.53, 21.71], [4.65, 2.283, 23.668], [5.754, 5.749, 20.015], [4.6, 0.533, 21.714], [0.768, 5.779, 22.192], [10.435, 1.015, 17.873], [1.276, 5.699, 16.629], [5.611, 2.244, 20.029], [9.849, 7.53, 21.707], [1.88, 7.531, 21.912], [2.543, 0.266, 18.106], [9.898, 2.282, 23.666], [7.458, 9.28, 23.716], [7.458, 5.775, 23.721], [7.026, 9.399, 18.452], [6.015, 9.279, 22.194], [3.502, 4.603, 17.572], [8.159, 9.883, 16.932], [2.208, 2.28, 23.727], [9.846, 7.407, 19.4], [9.713, 0.348, 19.656], [7.844, 0.883, 19.13], [2.209, 9.28, 23.726], [8.56, 5.824, 19.834], [3.353, 7.53, 23.303], [7.13, 0.529, 21.9], [4.6, 4.037, 21.716], [1.88, 0.53, 21.913], [0.622, 9.359, 20.01], [0.768, 2.279, 22.195], [5.251, 0.616, 17.852], [6.589, 2.231, 14.368], [5.707, 4.015, 18.138], [9.9, 9.276, 23.666], [8.604, 7.526, 23.293], [7.173, 5.706, 18.329], [7.457, 2.277, 23.715], [4.484, 7.537, 19.591], [9.896, 4.172, 19.634], [0.767, 9.279, 22.195], [9.179, 0.86, 16.233], [7.13, 4.029, 21.901], [2.2, 2.372, 16.646], [0.626, 8.103, 17.909], [3.259, 9.219, 19.944], [7.127, 7.527, 21.908], [3.353, 4.029, 23.302], [9.899, 5.777, 23.663], [8.603, 4.027, 23.291], [0.326, 2.133, 20.092], [0.787, 3.675, 18.267], [4.65, 5.78, 23.678], [7.484, 2.051, 16.323], [2.207, 5.78, 23.722], [4.238, 4.107, 19.561], [6.123, 7.586, 18.247], [0.557, 5.828, 20.014], [4.652, 9.282, 23.672], [6.013, 5.777, 22.199], [8.244, 3.691, 18.554], [5.642, 3.383, 12.912], [10.276, 7.427, 15.967], [10.254, 3.165, 15.713], [3.248, 2.377, 12.382], [4.913, 4.46, 16.414], [1.994, 9.046, 18.644], [1.472, 8.783, 13.969], [8.18, 3.607, 14.056], [4.992, 2.662, 15.792], [3.16, 7.727, 17.958], [3.069, 2.356, 19.425], [7.499, 6.046, 14.51], [1.156, 3.903, 16.57], [6.577, 5.332, 16.333], [3.449, 9.999, 15.287], [1.503, 1.986, 18.43], [2.519, 6.058, 17.868], [1.243, 2.309, 12.565], [8.817, 6.844, 17.58]]}, "structure_after_r2SCAN": {"cell_angstrom": [10.5, 10.5, 29.0], "elements": "Si Si O O Si O Si O Si Si O O O O O O Si O O Si O O Si O O O O O Si O O O O Si O O Si Si O O Si O Si Si O O Si Si O O O O O O Si O O O O O O O Si O O Si O Si Si O O Si O O O Hf Hf O Hf Hf O Hf Hf O O O O O O Hf O O O O O O O O O Hf Hf O O O Hf Hf O O O Hf O O O O Hf O Hf O O Hf Hf O Hf Hf Hf Hf O O O O O Hf O Hf O O O O O Hf O O O Hf O O Y O O Al Al O O O O O Y Al O O Al Al Al O", "tags": "10101111000111100010000110110000000110011110001110101001110001100001000111221222111212212211122122212112111212222121112212112121112222112121112211111111111111111111", "positions_angstrom": [[9.58, 3.954, 14.28], [3.743, 7.962, 6.313], [7.775, 0.436, 14.271], [6.683, 7.696, 8.208], [4.128, 6.099, 13.694], [1.159, 7.749, 9.68], [7.395, 8.542, 10.811], [2.737, 5.639, 9.38], [7.82, 4.75, 7.366], [2.595, 2.684, 7.642], [5.491, 1.182, 6.479], [10.252, 9.999, 15.427], [3.374, 5.074, 12.62], [3.18, 10.027, 12.566], [6.579, 9.665, 9.969], [7.615, 5.301, 8.884], [2.109, 6.927, 8.622], [10.08, 1.79, 8.479], [6.658, 7.074, 10.566], [6.416, 6.373, 9.092], [4.412, 10.348, 8.441], [3.906, 3.559, 7.962], [4.159, 0.345, 6.905], [7.177, 9.002, 12.36], [3.548, 7.624, 13.736], [9.396, 4.462, 7.203], [5.129, 0.886, 13.56], [4.709, 0.807, 10.896], [6.806, 7.455, 6.596], [1.114, 6.364, 7.49], [6.284, 1.548, 8.976], [2.072, 2.208, 9.079], [2.573, 7.153, 5.461], [4.028, 4.717, 9.082], [5.128, 5.672, 8.43], [0.494, 1.87, 11.047], [10.33, 8.724, 9.572], [6.64, 1.864, 7.41], [7.368, 5.939, 6.341], [0.232, 3.628, 13.204], [0.345, 10.092, 13.918], [9.497, 5.557, 14.612], [8.148, 9.45, 13.578], [9.496, 8.738, 6.668], [3.752, 9.564, 6.013], [1.523, 3.654, 6.969], [4.073, 0.856, 12.358], [0.706, 1.359, 9.568], [4.447, 4.003, 10.492], [0.493, 5.216, 5.273], [5.65, 6.252, 13.248], [6.892, 3.44, 7.133], [1.083, 0.982, 13.683], [9.544, 8.254, 8.229], [1.056, 6.641, 5.898], [8.246, 8.141, 14.563], [9.031, 8.538, 10.578], [0.525, 10.208, 9.58], [3.296, 7.754, 7.877], [2.926, 1.389, 6.752], [8.011, 1.134, 7.013], [9.618, 9.776, 12.926], [4.17, 3.775, 12.078], [10.473, 7.84, 5.716], [5.292, 7.533, 5.98], [9.605, 1.288, 6.985], [10.063, 10.273, 6.603], [5.494, 0.286, 9.587], [0.107, 3.94, 6.265], [7.954, 8.522, 6.126], [10.096, 2.412, 5.876], [2.935, 9.078, 13.879], [2.919, 5.869, 19.534], [8.294, 8.976, 19.518], [1.57, 4.01, 21.816], [8.29, 0.508, 23.198], [6.536, 2.29, 18.144], [4.288, 7.514, 21.622], [3.043, 0.511, 23.207], [5.704, 2.26, 22.097], [3.888, 5.408, 15.115], [3.888, 0.528, 19.576], [3.486, 1.067, 16.326], [9.54, 4.013, 21.612], [5.44, 9.432, 19.945], [9.539, 0.511, 21.615], [4.339, 2.264, 23.574], [5.466, 5.731, 19.923], [4.289, 0.514, 21.62], [0.456, 5.761, 22.097], [10.191, 0.998, 17.808], [1.044, 5.669, 16.536], [5.321, 2.231, 19.937], [9.538, 7.512, 21.612], [1.569, 7.512, 21.817], [2.286, 0.244, 18.021], [9.587, 2.263, 23.572], [7.147, 9.262, 23.621], [7.146, 5.756, 23.626], [6.765, 9.382, 18.354], [5.704, 9.261, 22.099], [3.254, 4.589, 17.473], [7.933, 9.915, 16.877], [1.896, 2.261, 23.633], [9.573, 7.384, 19.306], [9.429, 0.328, 19.564], [7.559, 0.862, 19.08], [1.897, 9.261, 23.632], [8.282, 5.809, 19.738], [3.041, 7.511, 23.209], [6.818, 0.51, 21.806], [4.289, 4.018, 21.622], [1.569, 0.511, 21.819], [0.337, 9.337, 19.911], [0.456, 2.26, 22.101], [4.994, 0.602, 17.762], [6.417, 2.219, 14.322], [5.45, 3.999, 18.052], [9.588, 9.257, 23.572], [8.293, 7.507, 23.198], [6.912, 5.686, 18.238], [7.146, 2.258, 23.62], [4.224, 7.53, 19.489], [9.632, 4.145, 19.54], [0.455, 9.26, 22.1], [8.969, 0.873, 16.145], [6.819, 4.011, 21.807], [1.965, 2.348, 16.565], [0.397, 8.048, 17.835], [2.977, 9.194, 19.868], [6.816, 7.508, 21.814], [3.041, 4.01, 23.208], [9.588, 5.758, 23.569], [8.292, 4.008, 23.196], [0.042, 2.119, 20.008], [0.525, 3.649, 18.176], [4.338, 5.761, 23.584], [7.26, 2.043, 16.263], [1.896, 5.761, 23.628], [3.962, 4.098, 19.46], [5.873, 7.56, 18.153], [0.273, 5.802, 19.928], [4.34, 9.263, 23.578], [5.702, 5.758, 22.105], [7.977, 3.661, 18.487], [5.472, 3.39, 12.928], [10.072, 7.381, 15.888], [10.024, 3.127, 15.647], [3.138, 2.349, 12.327], [4.672, 4.434, 16.321], [1.736, 9.026, 18.558], [1.328, 8.789, 13.925], [8.008, 3.561, 13.963], [4.753, 2.639, 15.734], [2.931, 7.723, 17.851], [2.794, 2.339, 19.333], [7.302, 6.042, 14.436], [0.939, 3.876, 16.491], [6.35, 5.286, 16.232], [3.322, 9.97, 15.204], [1.246, 1.961, 18.336], [2.285, 6.055, 17.762], [1.136, 2.304, 12.556], [8.573, 6.815, 17.479]]}, "run_times": ["melt and quench of 2 cells with the learned potential PET-MAD, 64 runs (164 atoms): 2,008 to 5,995 s each on 4 vCPUs (AMD EPYC, Intel Xeon).", "r²SCAN relaxation, 128 runs (164 atoms): 88 to 833 s each on 16 vCPUs (AMD EPYC, Intel Xeon).", "HSE06 single point, 4 runs (164 atoms): 411 to 614 s each on 16 vCPUs (AMD EPYC)."]}